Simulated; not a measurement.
{"formula": "Ba2PdPt3In4", "space_group": "P-4m2", "property": "optical response and colour of a metal", "method": {"name": "r²SCAN", "program": "dft", "known_error": "In our tests on 21 metals, its reflectance near 633 nm missed the measured one by 4 percentage points in the median, but by 19 to 28 in copper, TiN and AuAl₂, and in an earlier test by 38 in VN."}, "notes": ["The spectrum is that of independent particles, without local fields or spin–orbit coupling. The free electrons' damping isn't calculated, but taken as 0.1 eV. The transitions between bands are smeared by 0.1 eV, and their lifetimes, which would smooth peaks and dips, are left out.", "A reflectance is a flat surface's at normal incidence, and the colour is that of its mirror reflection in daylight. They and ε are means over polarisations. The film is free-standing and has that mean ε, and the sunlight is AM1.5G. The sphere is far smaller than the wavelength, and a value for a range is a mean over photon energy.", "The lowest plasmon is taken as the first energy at which ε₁ rises through zero with an ε₂ under 2, or under 5 if that zero is sharp. The strongest peak of energy loss can lie far higher. Over 8 eV ε₁ often grazes zero, so the plasmon can be many eV wide, and another zero could have counted. Its energy hasn't been tested against measurement."], "values": {"unscreened_plasma_energy_of_free_electrons_eV": 4.17, "least_unscreened_plasma_energy_over_polarisations_eV": 2.8, "polarisation_of_plasmon_and_onset": "across c", "lowest_plasmon_eV": 10.42, "interband_onset_eV": null, "reflectance_percent": {"450 nm": 42, "550 nm": 60, "633 nm": 64, "650 nm": 65}, "permittivity_at_633_nm": {"ε1": -9.2, "ε2": 14}, "interband_ε2": {"0.5 eV": 61, "0.75 eV": 39, "1 eV": 32, "1.25 eV": 25, "1.5 eV": 21, "2 eV": 13, "3 eV": 7.9, "5 eV": 5.3}, "plasmonic_quality_−ε1/ε2_at_633_nm": 0.68, "colour_CIELAB": {"L*": 82, "a*": -2, "b*": 16, "C*": 16}, "sunlight_absorbed_by_an_opaque_piece_percent": 37, "daylight_through_a_10_nm_film_percent": 37, "width_of_hyperbolic_range_eV": 0.0, "absorption_of_a_small_sphere_in_water_um2_per_um3": {"400 to 700 nm": 28, "700 to 1350 nm": 5.6}, "mean_interband_ε2_from_800_to_2500_nm": 33}, "structure": {"cell": {"a": 4.808, "c": 10.624}, "sites": [["Ba", "2g", 0, 0.5, 0.2381], ["Pd", "1a", 0, 0, 0], ["Pt", "1b", 0.5, 0.5, 0], ["Pt", "2g", 0, 0.5, 0.6268], ["In", "1c", 0.5, 0.5, 0.5], ["In", "1d", 0, 0, 0.5], ["In", "2g", 0, 0.5, 0.8822]], "relaxed_in": "r²SCAN", "starting_structure": "a calculated one from the Alexandria database"}, "ground_state": {"method": "r²SCAN", "program": "dft", "energy_above_hull_meV_per_atom": 0, "magnetic_order": "none"}, "notes_on_the_results": {"notes": ["The free electrons' plasma energy is 4.17 eV (4.7 across c and 2.8 along c). The plasmon is given for light polarised across c, where the crystal conducts best. That polarisation's ε₁ first rises through zero at 5.50 eV, but with an ε₂ of 4.1 that is too damped to count as a plasmon. With such a loss a zero counts only if its width is under a fifth of its energy, and this one's width is 5.12 eV. The lowest zero that is sharp, or has little loss, is the plasmon at 10.42 eV.", "For light polarised across c, the ε₂ of the transitions between bands is already over 1 at 0.3 eV, the lowest energy that is looked at, so no onset is given. A clear window, in which it stays under 1 just above the plasmon, is looked for only where the plasmon lies under 5 eV.", "At 633 nm, depending on the polarisation, it reflects 62% across c and 68% along c, a contrast of 6 points.", "The absorption of a small sphere of it in water has no strong, clear peak between 0.5 and 5 eV, but rises to 77 μm² per μm³ by 5 eV. The sphere's plasmon needs ε₁ near −3.5 and a small ε₂.", "From 3.54 eV to 4.83 eV, ε₁ is negative for one polarisation and positive for another, and that is the widest of several such stretches. But to count as hyperbolic it has to be larger in size than ε₂ in both, and no such range is 0.05 eV wide. Within that stretch it comes nearest at 3.80 eV, where ε is −1.4 + 5.5i across c and 1.5 + 5.7i along c."]}, "run_times": {"this_property": ["r²SCAN single point with independent-particle optics (10 atoms, 256 k-points, 128-point k-mesh for the optics, 175 bands, k·p interpolation between the k-points): 2.5 min on 4 vCPUs (AMD EPYC)."]}}